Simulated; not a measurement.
{"formula": "Sc2ZrZn9", "space_group": "R-3m", "property": "magnetic ground state among collinear orders", "method": {"name": "r²SCAN", "program": "dft", "known_error": "On metals with no moment on V to Ni or in an f shell in our tests, it told rightly whether a magnet has a net moment or is an antiferromagnet in 4 of 7, gave moments to 7 of 18 that have no magnetic order, and made weak magnets' moments several times too large. Its competing phases and elements may have used any of our builds. Put on one zero, their energies agreed within 0.13 meV per atom in nine of ten, but about one magnetic run in fifty ended in another state."}, "notes": ["The moments are spins alone, and a site's is that within a sphere whose radius is about 0.4 of its atom's shortest bond.", "r²SCAN can give a metal moments that are too large, or that the real one lacks, and can choose the wrong order."], "caution": "Some of these results are doubtful; see the notes after them.", "structure": {"cell": {"a": 5.196, "c": 24.561}, "sites": [["Sc", "6c", 0, 0, 0.1396], ["Zr", "3a", 0, 0, 0], ["Zn", "3b", 0, 0, 0.5], ["Zn", "6c", 0, 0, 0.3345], ["Zn", "18h", 0.1634, 0.8366, 0.2496]], "relaxed_in": "r²SCAN", "starting_structure": "a calculated one from the Alexandria database"}, "values": {"magnetic_order": "antiferromagnetic", "kind_of_order_is_decided_in_this_method": true, "net_moment_μB_per_formula_unit": 0.0, "site_moments_μB": {"Sc": [0.21, -0.21], "Zr": [0.43, -0.43]}, "list_of_orders": [{"order": "the ground state's order (spins opposed in 1/3 of the Sc–Sc pairs at 3.29 Å and 2/3 of the Zr–Zr pairs at 5.21 Å)", "energy_meV_per_magnetic_atom": -5.3}, {"order": "parallel spins", "energy_meV_per_magnetic_atom": 0}, {"order": "spins opposed in 2/3 of the Zr–Zr pairs at 5.21 Å (0.1 μB on Sc)", "energy_meV_per_magnetic_atom": 2.4}]}, "ground_state": {"method": "r²SCAN", "program": "dft", "energy_above_hull_meV_per_atom": 34}, "notes_on_the_results": {"notes": ["By their coarse meshes of k-points, the list's energies can be several meV off.", "Spins are opposed in 2/3 of the Zr–Zr pairs at 5.20 Å. The spins form alternating (101) layers, 4.4 Å apart.", "This is the lowest state found from ten collinear starts. The list's distances and energies, per Zr, are from rougher runs with fewer k-points, on the structure relaxed from parallel spins. With the two compared states relaxed and with the full k-points, this state lies 4.7 meV per Zr below parallel spins. The list leaves out further states, from +5.1 up."]}}